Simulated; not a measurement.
{"formula": "MgCd2O3", "space_group": "Cmc2_1", "property": "Seebeck coefficient against doping and temperature", "of": {"carriers": "holes"}, "method": {"name": "Boltzmann equation at a constant relaxation time, on HSE06's bands with spin–orbit coupling, as our own script fitted them to its levels and r²SCAN's", "program": "The DFT code and BoltzTraP2 26.3.1"}, "notes": ["BoltzTraP2 interpolated the bands from 109 k-points that symmetry leaves distinct, and misses further points near the edges by about 1 meV.", "Each mass is that of one parabolic band with as many holes and the same conductivity or Seebeck coefficient.", "The values without an axis are for grains of all orientations side by side.", "While one sign of carrier conducts, the coefficient depends on how the relaxation time changes with energy, and not on its length. The second set of values has scattering in proportion to the density of states, which in doped crystals missed measurements by more, nearly always falling short, and sometimes had the wrong sign.", "Doping only moves the Fermi level in the static crystal's bands, which is crude at 10²¹ per cm³. Phonon drag and polarons are left out, and whether the crystal can be so doped or so heated isn't calculated.", "The remaining notes are on the crystal's structure and ground state.", "The gap of an oxide of Zn, Cd, In or tetravalent Sn in r²SCAN is often half the real one."], "caution": "Some of these results are doubtful; see the notes after them.", "structure": {"cell": {"a": 10.557, "b": 6.084, "c": 5.445}, "sites": [["Mg", "4a", 0, 0.1609, 0], ["Cd", "8b", 0.1628, 0.3277, 0.4904], ["O", "4a", 0, 0.1365, 0.3602], ["O", "8b", 0.1534, 0.3209, 0.9004]], "relaxed_in": "r²SCAN", "starting_structure": "a calculated one from the Alexandria database"}, "values": {"net_doping_per_cm3": [1e+18, 1e+19, 1e+20, 1e+21], "seebeck_coefficient_microvolt_per_K": {"300 K": [672, 474, 282, 125], "600 K": [795, 596, 400, 217], "900 K": [856, 658, 460, 268]}, "seebeck_coefficient_with_scattering_by_density_of_states_microvolt_per_K": {"300 K": [576, 380, 196, 43], "600 K": [696, 498, 302, 123], "900 K": [770, 572, 375, 187]}, "seebeck_coefficient_by_axis_microvolt_per_K": {"a": {"300 K": [662, 464, 273, 116], "600 K": [780, 581, 385, 201], "900 K": [842, 644, 446, 254]}, "b": {"300 K": [671, 473, 280, 123], "600 K": [790, 592, 395, 211], "900 K": [850, 652, 454, 261]}, "c": {"300 K": [692, 494, 301, 143], "600 K": [823, 625, 428, 244], "900 K": [881, 683, 485, 291]}}, "conductivity_over_relaxation_time_1e18_per_ohm_m_s": {"300 K": [0.011, 0.11, 1.0, 8.9], "600 K": [0.0075, 0.075, 0.74, 6.7], "900 K": [0.0057, 0.057, 0.57, 5.4]}, "conductivity_over_relaxation_time_by_axis_1e18_per_ohm_m_s": {"a": {"300 K": [0.013, 0.12, 1.2, 9.8], "600 K": [0.008, 0.08, 0.79, 6.9], "900 K": [0.0057, 0.057, 0.56, 5.2]}, "b": {"300 K": [0.013, 0.13, 1.3, 10], "600 K": [0.0088, 0.088, 0.87, 7.8], "900 K": [0.0065, 0.065, 0.65, 6.1]}, "c": {"300 K": [0.0066, 0.066, 0.66, 6.3], "600 K": [0.0057, 0.057, 0.56, 5.4], "900 K": [0.0049, 0.049, 0.49, 4.8]}}, "fermi_level_below_the_valence_band_top_eV": {"300 K": [-0.13, -0.07, -0.01, 0.08], "600 K": [-0.34, -0.22, -0.1, 0.03], "900 K": [-0.58, -0.4, -0.22, -0.03]}, "conductivity_mass_in_electron_masses": {"300 K": [2.7, 2.7, 2.7, 3.2], "600 K": [3.8, 3.8, 3.8, 4.2], "900 K": [4.9, 4.9, 5.0, 5.3]}, "seebeck_mass_in_electron_masses": {"300 K": [4.0, 4.0, 4.1, 4.7], "600 K": [5.2, 5.2, 5.2, 5.5], "900 K": [5.5, 5.5, 5.6, 5.6]}, "highest_power_factor_over_relaxation_time_1e10_W_per_m_K2_s": {"300 K": 14, "600 K": 32, "900 K": 38}, "doping_at_that_power_factor_per_cm3": {"300 K": 1e+21, "600 K": 1e+21, "900 K": 1e+21}, "seebeck_coefficient_at_that_power_factor_microvolt_per_K": {"300 K": 125, "600 K": 217, "900 K": 268}, "gap_of_these_bands_eV": 2.27}, "ground_state": {"method": "r²SCAN", "program": "dft", "energy_above_hull_meV_per_atom": 85, "magnetic_order": "none"}, "notes_on_the_results": {"notes": ["The bands are r²SCAN's, corrected by a fit to HSE06's own levels at 38 k-points. Near the edges the fit misses a point that is left out of it by about 4 meV, on average.", "The bands have a gap of 2.27 eV, against a gap of 1.29 eV in r²SCAN with spin–orbit coupling.", "Within 0.3 eV of their top, the valence bands have maxima at Γ (one valley), at Γ (one valley, 0.02 eV lower), at Γ (one valley, 0.12 eV lower), at the zone-boundary point k = (0, 0, 0.5) (one valley, 0.13 eV lower) and further off at other points. Here k is in the reciprocal axes of the conventional cell. Valleys with a barrier of under 15 meV between them count as one.", "The highest power factor is sought among the dopings of 10¹⁷ to 10²¹ per cm³ that give the coefficient the carriers' own sign, and leave the Fermi level within 0.5 eV of the gap. At 300, 600 and 900 K it is still rising at one of those limits."], "on_the_method": {"known_error": "In our only tests with gaps over 1 eV in r²SCAN, on three oxides and TiCoSb, whose gaps reach 2.2 eV, it fell short of all 14 measured coefficients, typically by a third."}}, "run_times": {"this_property": ["r²SCAN+SOC single point with band energies, 4 runs (12 atoms, 72 k-points): from 15 s (bands at 8 k-points) to 26 s (bands at 60 k-points) on 16 vCPUs (AMD EPYC), summing to 81 s.", "Gaussian-process model of a hybrid's correction to the bands, 3 runs: 1 to 2 s each on 4 vCPUs (Intel Xeon), summing to 4 s.", "HSE06+SOC single point with band energies, 2 runs (12 atoms, 3×3×3 k-mesh, light settings): 3.0 min (bands at 12 k-points) and 3.4 min (bands at 18 k-points) on 16 vCPUs (AMD EPYC).", "BoltzTraP2, band interpolation and Boltzmann transport (12 atoms, 26 bands, 109 irreducible k-points): 9 s on 4 vCPUs (Intel Xeon).", "BoltzTraP2, band interpolation and search for valleys (12 atoms, 26 bands, 109 irreducible k-points): 3 s on 4 vCPUs (Intel Xeon).", "Together these used 2.1 vCPU-hours."]}}